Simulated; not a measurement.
{"formula": "Ba4In2Te2S5", "space_group": "P4/mbm", "property": "large polarons", "method": {"name": "r²SCAN+rVV10, by Fröhlich's model and Feynman's solution of it, from the band masses, the Born charges and the vibrations at Γ, with the response to a field in r²SCAN", "program": "dft", "known_error": "In our tests on six simple semiconductors and halides, the electrons' coupling lay within 20% of the value that follows from measurements in five (listed by Devreese, arXiv:cond-mat/0004497) and was half of it in CuCl (whose measured phonon we took from memory), and holes, edges of d or f bands and compounds of Pb, Bi or Po weren't tested."}, "notes": ["Spin–orbit coupling is left out. Where an edge is made of the levels of In or Te, other than s levels, it can change that carrier's mass severalfold, and the other values change with the mass.", "Masses are in electron masses, at the polar phonons' energy from each band edge, and α is the Fröhlich coupling. The model leaves out short-range forces, which can trap a carrier whatever its α.", "Here k is in the reciprocal vectors of the cell that is given.", "The remaining notes are on the crystal's structure and ground state.", "The gap in r²SCAN+rVV10 is typically 20 to 30% too narrow, by our tests.", "With spin–orbit coupling a gap in r²SCAN+rVV10 is usually too narrow, so it needn't be nearer the real one than the gap without."], "structure": {"cell": {"a": 8.37, "c": 11.042}, "sites": [["Ba", "4e", 0, 0, 0.2815], ["Ba", "4g", 0.1576, 0.6576, 0], ["In", "4f", 0, 0.5, 0.3396], ["Te", "4h", 0.185, 0.685, 0.5], ["S", "2a", 0, 0, 0], ["S", "8k", 0.3433, 0.8433, 0.1952]], "relaxed_in": "r²SCAN+rVV10", "starting_structure": "a calculated one from the Materials Project"}, "values": {"electron_frohlich_coupling": 3.59, "electron_polaron_binding_meV": 100, "electron_polaron_mass_m_e": null, "hole_frohlich_coupling": 2.02, "hole_polaron_binding_meV": 54, "hole_polaron_mass_m_e": 1.2, "mean_longitudinal_polar_phonon_meV": 26}, "ground_state": {"method": "r²SCAN+rVV10", "program": "dft", "energy_above_hull_meV_per_atom": 0, "magnetic_order": "none"}, "notes_on_the_results": {"notes": ["ε∞ is 5.83 and ε₀ is 13.4, and 1/ε∞ − 1/ε₀, as a mean over directions, is 0.0969. The longitudinal polar modes that screen most lie between 17 and 43 meV.", "Electrons, at Γ: the conductivity mass is 2.7, and α uses ⟨√m⟩² = 2.7. Summed over the polar modes, α is 3.59, and with a mean phonon of 27 meV the length √(ħ/2mω) is 7.3 Å. The polaron is bound by 100 meV, and its mass is 12. With the band's anisotropy, the coupling adds to the polaron's mass, to first order, as α = 5.35 would in a round band. By direction and band, the masses run from about 0.97 to 18 or more, so one mass stands for them only roughly. The conductivity mass and the polaron's mass are unsure, since they depend on how the band is interpolated and averaged between the calculated directions. The band is no ellipsoid, and by a rough estimate its warping could change the polaron's mass by over a fifth. So the polaron's mass counts as no value.", "Holes, at a point near k = (0.11, 0.11, 0): the conductivity mass is 0.71, and α uses ⟨√m⟩² = 0.81. Summed over the polar modes, α is 2.02, and with a mean phonon of 26 meV the length √(ħ/2mω) is 13.3 Å. The polaron is bound by 54.4 meV, and its mass is 1.2. With the band's anisotropy, the coupling adds to the polaron's mass, to first order, as α = 2.56 would in a round band. By direction and band, the masses run from about 0.31 to 1.9 or more, so one mass stands for them only roughly.", "Each band within 0.12 eV of an edge is calculated out to 0.4 Å⁻¹ from it, and interpolated smoothly between the calculated directions. The conductivity mass is from the carriers' mean squared speed in those bands, by Boltzmann's weights. Their kT is set to two fifths of the phonons' energy, so that a parabolic band's current would be carried at that energy.", "For the coupling and the range of masses, a band is taken as a parabola in each direction, which understates α and the polaron's mass where it flattens further out. Where it doesn't reach the phonons' energy, the parabola is fitted where it comes nearest to that, and is rough. In the coupling, a split-off band counts by its Boltzmann factor at 300 K, or is left out if it's over 0.04 eV away and flat in some direction. A polaron's mass is the conductivity mass times the factor that Feynman's whole solution gives for the ellipsoid that best fits its band."]}, "run_times": {"this_property": ["r²SCAN+rVV10 finite-difference Γ-point phonons with their ground state (26 atoms, 36 k-points): 4.3 min on 16 vCPUs (AMD EPYC).", "r²SCAN DFPT permittivity and Born charges with their ground state (26 atoms, 36 k-points, further k-points of its own for the field's response): 39 s on 16 vCPUs (AMD EPYC).", "r²SCAN+rVV10 single point with band energies, 2 runs (26 atoms, 18 k-points): 30 s (bands at 49 k-points) and 39 s (bands at 92 k-points) on 16 vCPUs (AMD EPYC).", "r²SCAN+rVV10 single point with band energies, 2 runs (26 atoms, 18 k-points): 24 s (bands at 1 k-point) and 27 s (bands at 3 k-points) on 4 vCPUs (AMD EPYC).", "Together these used 1.7 vCPU-hours."]}}